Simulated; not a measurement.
{"formula": "C", "space_group": "Fd-3m", "property": "the elastic constants, and the bulk, shear and Young's moduli", "method": {"name": "small strains, starting from the crystal as relaxed in LAK", "program": "VASP 6.6.1", "run_in": "LAK", "as_run": ["VASP strained the relaxed crystal, in LAK."], "in_general": "The cell is strained slightly along each independent direction, its atoms are relaxed, and the elastic constants are read from the stresses, in the ground state's own method and magnetic order. The moduli are Hill's means for a dense polycrystal at 0 K. They say how a perfect crystal gives at first, and nothing of when it yields or breaks. Our DFT code, VASP or ABINIT gives the forces and stresses, and our own scripts fit the constants to them. Outside our DFT code they also relax the atoms, and they correct VASP's stress for its cutoff."}, "notes": ["VASP strained the relaxed crystal, in LAK."], "values": {"bulk_modulus_in_GPa": 438, "shear_modulus_in_GPa": 561, "Young's_modulus_in_GPa": 1179}, "structure": {"origin_choice": 2, "cell": {"a": 3.573}, "sites": [["C", "8a", 0.125, 0.125, 0.125]], "relaxed_in": "LAK", "starting_structure": "a measured one from the Crystallography Open Database"}, "notes_on_the_results": {"notes": ["Elastic constants in GPa (atoms relaxed under strains of about 1%): C₁₁ = 1117, C₁₂ = 97.6, C₄₄ = 597.", "A polycrystal, by Hill's mean: bulk modulus 438 GPa, shear modulus 561 GPa, Young's modulus 1179 GPa, Poisson's ratio 0.05."]}, "run_times": {"this_calculation": ["The learned potential PET-OMat, finite-difference Hessian to precondition DFT's relaxation, 2 runs (2 atoms): 8 to 9 s each on 4 vCPUs (AMD EPYC).", "VASP, LAK relaxation in a fixed cell for the elastic constants, 2 runs (2 atoms, 12×12×12 k-mesh): 27 s (2 steps) and 39 s (3 steps) on 4 vCPUs (AMD EPYC).", "Together these used 5.5 vCPU-minutes."]}}